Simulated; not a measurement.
{"formula": "CaV3(P2O7)2", "space_group": "P2_1/c", "property": "electric field gradients and quadrupole couplings", "method": {"name": "r²SCAN+U (U = 1 eV on V)", "program": "dft", "known_error": "In our tests on 74 crystals, none a known magnet or with a U, 83 quadrupole couplings lay typically 10% from the measured ones, but small ones can be far off, and in four salts with nearly degenerate d orbitals Fe's Mössbauer splittings were mostly 1.6 to 3 times too large."}, "notes": ["The gradients are for atoms at rest. Vzz is the tensor's principal value of largest size. A coupling is the size of eQVzz/h, for the isotope's tabulated quadrupole moment Q (Stone, IAEA, INDC(NDS)-0833, 2021). A site's number counts its element's sites in the structure's order.", "The gradients are those of the magnetic state, whose order, uneven filling of the orbitals or slight distortion can give a site a gradient or an asymmetry that the structure's symmetry forbids. Where it makes a site's atoms differ, the largest is given. An NQR line leaves out the hyperfine field of that order, which would split it.", "The remaining notes are on the crystal's structure and ground state.", "In our tests on oxides, the gap in r²SCAN with a U missed measured ones by 0.5 eV on average, and was about as often too wide as too narrow.", "r²SCAN+U can choose the wrong magnetic order, or give one to a crystal that really has none."], "caution": "Some of these results are doubtful; see the notes after them.", "structure": {"cell": {"a": 7.47, "b": 7.665, "c": 9.549, "beta": 111.51}, "sites": [["Ca", "2a", 0, 0, 0], ["V", "2b", 0.5, 0, 0], ["V", "4e", 0.3155, 0.1311, 0.4753], ["P", "4e", 0.0956, 0.0662, 0.7045], ["P", "4e", 0.3716, 0.7056, 0.1885], ["O", "4e", 0.1052, 0.5267, 0.802], ["O", "4e", 0.1192, 0.1949, 0.5923], ["O", "4e", 0.1704, 0.6206, 0.1736], ["O", "4e", 0.2226, 0.1149, 0.8686], ["O", "4e", 0.3206, 0.6225, 0.6052], ["O", "4e", 0.4642, 0.5805, 0.1115], ["O", "4e", 0.4824, 0.7164, 0.357]], "relaxed_in": "r²SCAN+U (U = 1 eV on V)", "starting_structure": "a calculated one from the Alexandria database"}, "values": {"sites": {"Ca": {"Vzz_1e21_V_per_m2": -2.57, "asymmetry": 0.4, "isotope": "43Ca", "quadrupole_coupling_size_MHz": 2.53, "highest_NQR_line_MHz": 0.534}, "V1": {"Vzz_1e21_V_per_m2": 2.56, "asymmetry": 0.51, "Vzz_axis": "at 89° to its shortest bond (to O)", "isotope": "51V", "quadrupole_coupling_size_MHz": 3.22, "highest_NQR_line_MHz": 0.672}, "V2": {"Vzz_1e21_V_per_m2": 1.3, "asymmetry": 0.82, "Vzz_axis": "at 83° to its shortest bond (to O)", "isotope": "51V", "quadrupole_coupling_size_MHz": 1.64, "highest_NQR_line_MHz": 0.326}, "P1": {"Vzz_1e21_V_per_m2": 6.2, "asymmetry": 0.62}, "P2": {"Vzz_1e21_V_per_m2": 5.99, "asymmetry": 0.18}, "O1": {"Vzz_1e21_V_per_m2": 8.1, "asymmetry": 0.35, "isotope": "17O", "quadrupole_coupling_size_MHz": 5.01, "highest_NQR_line_MHz": 1.47}, "O2": {"Vzz_1e21_V_per_m2": 8.64, "asymmetry": 0.6, "isotope": "17O", "quadrupole_coupling_size_MHz": 5.35, "highest_NQR_line_MHz": 1.51}, "O3": {"Vzz_1e21_V_per_m2": 13.5, "asymmetry": 0.39, "isotope": "17O", "quadrupole_coupling_size_MHz": 8.36, "highest_NQR_line_MHz": 2.44}, "O4": {"Vzz_1e21_V_per_m2": 8.52, "asymmetry": 0.28, "isotope": "17O", "quadrupole_coupling_size_MHz": 5.27, "highest_NQR_line_MHz": 1.56}, "O5": {"Vzz_1e21_V_per_m2": 8.63, "asymmetry": 0.61, "isotope": "17O", "quadrupole_coupling_size_MHz": 5.34, "highest_NQR_line_MHz": 1.51}, "O6": {"Vzz_1e21_V_per_m2": 8.48, "asymmetry": 0.8, "isotope": "17O", "quadrupole_coupling_size_MHz": 5.25, "highest_NQR_line_MHz": 1.43}, "O7": {"Vzz_1e21_V_per_m2": 9.59, "asymmetry": 0.53, "isotope": "17O", "quadrupole_coupling_size_MHz": 5.94, "highest_NQR_line_MHz": 1.7}}}, "ground_state": {"method": "r²SCAN+U", "program": "dft", "energy_above_hull_meV_per_atom": 3, "magnetic_order": "antiferromagnetic"}, "notes_on_the_results": {"notes": ["By Löwdin's projections, V1's d orbitals hold 3.54 electrons, and dxy + dx²−y² − (dxz + dyz)/2 − dz² is −0.01, with z along the axis of Vzz; V2's d orbitals hold 3.52 electrons, and dxy + dx²−y² − (dxz + dyz)/2 − dz² is −0.06, with z along the axis of Vzz. These counts move charge from anions to cations, so they compare only between sites with like neighbours, and to about 0.03 electron. A positive imbalance makes Vzz more positive, but uneven p orbitals, which aren't counted, often outweigh it.", "Where the asymmetry is near 1, Vzz's sign and axis say little."]}, "run_times": {"this_property": ["r²SCAN+U single point with electric field gradients (88 atoms, 40 k-points, spin-polarised): 3.3 min on 16 vCPUs (AMD EPYC).", "r²SCAN+U single point (88 atoms, 40 k-points, spin-polarised): 4.2 min on 16 vCPUs (AMD EPYC).", "Together these used 2.0 vCPU-hours."]}}